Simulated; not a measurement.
{"formula": "RbLiCoI4", "space_group": "P2_1/m", "property": "Bader charges", "method": {"name": "r²SCAN+U+rVV10 (U = 2.3 eV on Co), with Bader's analysis of the density", "program": "our DFT code", "known_error": "In our tests on over 100 crystals, our DFT code's and VASP's mean charges of an element differed by 0.01 e in the median, and by about 0.3 e at most, in perchlorates, where our DFT code's match a calculation with all the electrons."}, "notes": ["A Bader charge is not an oxidation state: in a salt it's usually smaller, and in an alloy it also counts how the atoms share the space.", "Our own script averages the atoms' charges, and gives any maximum of the density on a bond between two like atoms of a non-metal or metalloid to those atoms.", "The values leave out spin–orbit coupling.", "The remaining notes are on the crystal's structure and ground state.", "In our tests on five chlorides and bromides, the gap in r²SCAN with a U was up to 1.5 eV too narrow.", "r²SCAN+U+rVV10 can choose the wrong magnetic order, or give one to a crystal that really has none."], "caution": "The crystal's structure or ground state is in some doubt; see the notes after the results.", "values": {"mean_charges_e": {"Rb": 0.85, "Li": 0.91, "Co": 0.87, "I": -0.66}, "mean_basin_volumes_Å3": {"Rb": 30.9, "Li": 4.4, "Co": 15.1, "I": 52.0}}, "structure": {"cell": {"a": 6.841, "b": 8.013, "c": 9.842, "beta": 106.05}, "sites": [["Rb", "2e", 0.2694, 0.25, 0.4326], ["Li", "2e", 0.3562, 0.25, 0.9932], ["Co", "2e", 0.7086, 0.25, 0.8143], ["I", "2e", 0.8465, 0.25, 0.5943], ["I", "2e", 0.9859, 0.25, 0.0541], ["I", "4f", 0.4479, 0.003, 0.7878]], "relaxed_in": "r²SCAN+U+rVV10 (U = 2.3 eV on Co)", "starting_structure": "a calculated one from the Alexandria database"}, "ground_state": {"method": "r²SCAN+U+rVV10", "program": "our DFT code", "energy_above_hull_meV_per_atom": 31, "magnetic_order": "antiferromagnetic"}, "notes_on_the_results": {"notes": ["The remaining notes are on the crystal's structure and ground state.", "The crystal's relaxation moved far from the starting structure."]}, "run_times": {"this_property": ["Our DFT code, r²SCAN+U+rVV10 single point with Bader charges (14 atoms, 72 k-points, spin-polarised): 2.5 min on 16 vCPUs (Intel Xeon)."]}}